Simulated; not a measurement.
{"formula": "Sr3(AsO4)2", "space_group": "R-3m", "property": "Seebeck coefficient against doping and temperature", "of": {"carriers": "electrons"}, "method": {"name": "Boltzmann equation at a constant relaxation time, on HSE06's bands with spin–orbit coupling, as our own script fitted them to its levels and r²SCAN's", "program": "The DFT code and BoltzTraP2 26.3.1", "known_error": "In our only tests with gaps over 1 eV in r²SCAN, on three oxides and TiCoSb, whose gaps reach 2.2 eV, it fell short of all 14 measured coefficients, typically by a third."}, "notes": ["BoltzTraP2 interpolated the bands from 98 k-points that symmetry leaves distinct, and misses further points near the edges by about 1 meV.", "Each mass is that of one parabolic band with as many electrons and the same conductivity or Seebeck coefficient.", "The values without an axis are for grains of all orientations side by side.", "While one sign of carrier conducts, the coefficient depends on how the relaxation time changes with energy, and not on its length. The second set of values has scattering in proportion to the density of states, which in doped crystals missed measurements by more, nearly always falling short, and sometimes had the wrong sign.", "The highest power factor is sought among the dopings of 10¹⁷ to 10²¹ per cm³ that give the coefficient the carriers' own sign, and leave the Fermi level within 0.5 eV of the gap.", "Doping only moves the Fermi level in the static crystal's bands, which is crude at 10²¹ per cm³. Phonon drag and polarons are left out, and whether the crystal can be so doped or so heated isn't calculated.", "The remaining notes are on the crystal's structure and ground state.", "The gap in r²SCAN is typically 20 to 30% too narrow, by our tests."], "caution": "Some of these results are doubtful; see the notes after them.", "values": {"net_doping_per_cm3": [1e+18, 1e+19, 1e+20, 1e+21], "seebeck_coefficient_microvolt_per_K": {"300 K": [-377, -189, -57, null], "600 K": [-468, -273, -106, null], "900 K": [-521, -325, -146, null]}, "seebeck_coefficient_with_scattering_by_density_of_states_microvolt_per_K": {"300 K": [-328, -148, -35, null], "600 K": [-418, -226, -71, null], "900 K": [-470, -275, -102, null]}, "seebeck_coefficient_by_axis_microvolt_per_K": {"a": {"300 K": [-377, -189, -57, null], "600 K": [-468, -273, -106, null], "900 K": [-521, -325, -146, null]}, "c": {"300 K": [-378, -190, -56, null], "600 K": [-468, -273, -106, null], "900 K": [-521, -325, -145, null]}}, "conductivity_over_relaxation_time_1e18_per_ohm_m_s": {"300 K": [0.068, 0.68, 6.4, null], "600 K": [0.066, 0.66, 6.3, null], "900 K": [0.064, 0.64, 6.1, null]}, "conductivity_over_relaxation_time_by_axis_1e18_per_ohm_m_s": {"a": {"300 K": [0.069, 0.68, 6.4, null], "600 K": [0.067, 0.66, 6.3, null], "900 K": [0.065, 0.64, 6.2, null]}, "c": {"300 K": [0.067, 0.67, 6.3, null], "600 K": [0.065, 0.65, 6.2, null], "900 K": [0.063, 0.63, 6.0, null]}}, "fermi_level_above_the_conduction_band_bottom_eV": {"300 K": [-0.05, 0.02, 0.18, null], "600 K": [-0.15, -0.02, 0.17, null], "900 K": [-0.28, -0.09, 0.15, null]}, "conductivity_mass_in_electron_masses": {"300 K": [0.41, 0.42, 0.44, null], "600 K": [0.43, 0.43, 0.45, null], "900 K": [0.44, 0.44, 0.46, null]}, "seebeck_mass_in_electron_masses": {"300 K": [0.4, 0.41, 0.41, null], "600 K": [0.41, 0.41, 0.42, null], "900 K": [0.41, 0.41, 0.42, null]}, "highest_power_factor_over_relaxation_time_1e10_W_per_m_K2_s": {"300 K": 2.6, "600 K": 7.3, "900 K": 13}, "doping_at_that_power_factor_per_cm3": {"300 K": 2e+19, "600 K": 6e+19, "900 K": 1e+20}, "seebeck_coefficient_at_that_power_factor_microvolt_per_K": {"300 K": -130, "600 K": -134, "900 K": -135}, "gap_of_these_bands_eV": 6.14}, "structure": {"cell": {"a": 5.588, "c": 20.064}, "sites": [["Sr", "3a", 0, 0, 0], ["Sr", "6c", 0, 0, 0.2033], ["As", "6c", 0, 0, 0.4062], ["O", "6c", 0, 0, 0.3226], ["O", "18h", 0.1649, 0.8351, 0.5656]], "relaxed_in": "r²SCAN", "starting_structure": "a calculated one from the Materials Project"}, "ground_state": {"method": "r²SCAN", "program": "dft", "energy_above_hull_meV_per_atom": 0, "magnetic_order": "none"}, "notes_on_the_results": {"notes": ["The bands are r²SCAN's, corrected by a fit to HSE06's own levels at 35 k-points. Near the edges the fit misses a point that is left out of it by about 4 meV, on average.", "The bands have a gap of 6.14 eV, against a gap of 5.02 eV in r²SCAN with spin–orbit coupling.", "Within 0.3 eV of their bottom, the conduction bands have minima at Γ (one valley).", "A null Seebeck coefficient at one doping is where the Fermi level would lie over 0.5 eV beyond the gap, which wasn't calculated.", "The remaining notes are on the crystal's structure and ground state.", "Learned potentials relaxed some other structures of this formula and put them higher, and DFT didn't calculate them, so one may still be lower."]}, "run_times": {"this_property": ["r²SCAN+SOC single point with band energies, 4 runs (13 atoms, 4×4×4 k-mesh): from 7 s (bands at 5 k-points) to 14 s (bands at 80 k-points) on 16 vCPUs, summing to 45 s.", "Gaussian-process model of a hybrid's correction to the bands, 3 runs: 1 s each on 4 vCPUs (AMD EPYC), summing to 3 s.", "HSE06+SOC single point with band energies, 2 runs (13 atoms, 25 k-points, light settings): 64 s (bands at 12 k-points) and 3.6 min (bands at 18 k-points) on 16 vCPUs.", "BoltzTraP2, band interpolation and Boltzmann transport (13 atoms, 10 bands, 98 irreducible k-points): 5 s on 4 vCPUs (AMD EPYC).", "BoltzTraP2, band interpolation and search for valleys (13 atoms, 10 bands, 98 irreducible k-points): 3 s on 4 vCPUs (AMD EPYC).", "Together these used 88 vCPU-minutes."]}}